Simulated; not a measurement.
{"formula": "Hg3Se2Br2", "space_group": "C2/m", "property": "relaxed structure and ground state", "method": {"name": "r²SCAN", "program": "dft", "spin_orbit_shift_from": {"band gap": "r²SCAN+SOC", "formation energy": "r²SCAN+SOC"}, "in_general": "The crystal is relaxed with density functional theory in a plane-wave PAW code, using r²SCAN, a meta-GGA functional, with spin. DFT starts from a learned potential's guess (PET-MAD or PET-OMat) where that lies near the starting structure, and from the starting structure too where the guess goes far. A few collinear magnetic orders are tried wherever a moment survives, and the relaxation keeps the starting symmetry unless such an order lowers it. All this is at 0 K, for perfectly ordered crystals, without zero-point energy, spin–orbit coupling, a Hubbard U or long-range dispersion forces."}, "structure": {"cell": {"a": 17.902, "b": 9.53, "c": 9.918, "beta": 90.61}, "sites": [["Hg", "4e", 0.25, 0.25, 0], ["Hg", "4g", 0, 0.2378, 0], ["Hg", "4i", 0.2309, 0, 0.2838], ["Hg", "4i", 0.4761, 0, 0.7273], ["Hg", "8j", 0.1229, 0.2237, 0.7053], ["Se", "8j", 0.0174, 0.2363, 0.2533], ["Se", "8j", 0.2365, 0.2628, 0.2536], ["Br", "4i", 0.1218, 0, 0.5084], ["Br", "4i", 0.1266, 0, 0.9762], ["Br", "4i", 0.3785, 0, 0.4725], ["Br", "4i", 0.3763, 0, 0.0188]], "relaxed_in": "r²SCAN", "starting_structure": "a measured one from the Crystallography Open Database", "before_relaxation": {"space_group": "C2/m", "cell": {"a": 17.529, "b": 9.408, "c": 9.775, "beta": 90.49}, "sites": [["Hg", "4e", 0.25, 0.25, 0], ["Hg", "4g", 0, 0.2354, 0], ["Hg", "4i", 0.227, 0, 0.2855], ["Hg", "4i", 0.4751, 0, 0.7295], ["Hg", "8j", 0.124, 0.2236, 0.7012], ["Se", "8j", 0.0182, 0.2355, 0.2549], ["Se", "8j", 0.2347, 0.264, 0.254], ["Br", "4i", 0.1176, 0, 0.51], ["Br", "4i", 0.1259, 0, 0.9776], ["Br", "4i", 0.3757, 0, 0.4783], ["Br", "4i", 0.3769, 0, 0.025]]}}, "values": {"volume_Å3_per_atom": 30.21, "density_g_per_cm3": 7.22, "formation_energy_eV_per_atom": -0.459, "cohesive_energy_eV_per_atom": 1.76, "band_gap_eV": 1.83, "least_direct_gap_eV": 1.94, "formation_energy_with_spin_orbit_eV_per_atom": -0.461, "band_gap_with_spin_orbit_eV": 1.78, "magnetic_order": "none"}, "measured": ["Measured at an unlisted temperature: a = 17.529 Å, b = 9.408 Å, c = 9.775 Å and β = 90.49° (Journal of Alloys and Compounds 365, 121, 2004; COD 1532891). The relaxed volume is 5.0% larger. In the measured cell, the relaxed fractional coordinates put every atom within 0.08 Å of its measured place."], "notes_on_the_results": {"notes": ["Relaxed Hg₃Se₂Br₂: space group C2/m, 28 atoms in the primitive cell, 30.21 Å³ per atom, 7.22 g/cm³", "Neighbours: Hg1, Hg2 and Hg4 have 2 Se at 2.52 to 2.53 Å (170 to 180° apart) and 4 Br at 3.06 to 3.63 Å. Hg3 and Hg5 have 2 Se at 2.52 to 2.55 Å (161 to 166° apart), 4 Br at 2.89 to 3.80 Å and 4 Hg at 3.68 to 3.73 Å. Se1 and Se2 have 3 Hg at 2.52 to 2.55 Å. Br1 has 3 Hg (2 at 2.89 and 1 at 2.98 Å). Br2 has 7 Hg at 3.22 to 3.56 Å. Br3 has 5 Hg at 3.06 to 3.29 Å. Br4 has 9 Hg at 3.29 to 3.80 Å.", "Formation energy: −0.459 eV per atom, from solid Hg (space group R-3m), trigonal Se (space group P3_121) and solid Br₂ (space group Cmce).", "Magnetism: no moments survive from a start with parallel spins.", "Band gap (r²SCAN): 1.83 eV, indirect, from the zone-boundary point k = (1, 0, 0) to Γ. The least direct gap is 1.94 eV, at Γ. Here k is in the reciprocal axes of the conventional cell.", "Band gap in r²SCAN, with spin–orbit coupling: 1.78 eV, against 1.83 eV without it. With it the least direct gap is 1.89 eV.", "In r²SCAN the coupling lowers the formation energy by 0.002 eV per atom, to −0.461."]}, "run_times": {"this_calculation": ["r²SCAN single point (28 atoms, 18 k-points, spin-polarised): 27 s on 16 vCPUs (AMD EPYC).", "r²SCAN single point (28 atoms, 9 k-points): 11 s on 4 vCPUs (AMD EPYC).", "r²SCAN relaxation, 2 runs (28 atoms): 28 s (50 k-points, 2 steps) and 47 s (18 k-points, 8 steps) on 16 vCPUs (AMD EPYC).", "r²SCAN single point with band energies, 2 runs (28 atoms, 18 k-points): 32 s (bands at 10 k-points) and 63 s (bands at 51 k-points) on 16 vCPUs (Intel Xeon).", "r²SCAN+SOC single point with band energies (28 atoms, 9 k-points, bands at 10 k-points): 76 s on 16 vCPUs (Intel Xeon).", "Together these used 74 vCPU-minutes."]}}